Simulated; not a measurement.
{"formula": "SrO", "space_group": "Fm-3m", "property": "the thermal expansion, the Grüneisen parameter, and the volume and bulk modulus when warm", "method": {"name": "quasi-harmonic phonons, starting from the crystal as relaxed in r²SCAN", "program": "The DFT code; the learned potential PET-OMAD; the learned potential PET-MAD; the learned potential PET-OMat", "settings": {"functional": "PBEsol", "axes": false}, "run_in": "PBEsol", "by_quantity": ["bulk modulus: PBEsol, Reuss's bound at 300 K, on the crystal relaxed again in that", "Grüneisen parameter, linear thermal expansion: PBEsol, quasi-harmonic to first order, at 300 K, on the crystal relaxed again in that", "heat capacity: PBEsol, quasi-harmonic to first order, at constant pressure, with the electrons' part, if any, at 300 K, on the crystal relaxed again in that", "mean linear thermal expansion: PBEsol, quasi-harmonic to first order, on the crystal relaxed again in that"], "in_general": "Phonons at a few wavevectors are calculated with the crystal pulled and pushed, after relaxing it in the chosen functional. Grüneisen's relation gives the expansion, at the volume of 0 K. Further anharmonicity and magnetic disorder are left out. For 50 simple crystals at 300 K, PBEsol and r²SCAN were typically 5–10% off measurement, and one time in ten a quarter off (Adachi, 2009; Corruccini and Gniewek, 1961; others). The DFT code gives the forces and stresses. Our own scripts take the compliance and the phonons by finite differences, and sum over the modes. Learned potentials, on structures that they relaxed, usually guide the choice of wavevectors and swelling.", "caveats": ["Learned potentials only chose its wavevectors and screened its stability.", "Here the full approximation takes each frequency as a straight line in the strain. In our test on seven cubic crystals, a fifth to a third of its rise over the first-order value came from that simplification.", "This first-order formula was chosen here over the full quasi-harmonic one because it matched measured expansions better, and this crystal may have been among those compared."]}, "caution": "Some of these results are doubtful; see the notes after them.", "values": {"mean_linear_thermal_expansion_at_300_K_by_PBEsol_in_10⁻⁶/K": 13.2, "mean_linear_thermal_expansion_from_300_to_1000_K_by_PBEsol_in_10⁻⁶/K": 14.1, "mean_Grüneisen_parameter_at_300_K_by_PBEsol": 1.64, "thermal_pressure_coefficient_at_300_K_by_PBEsol_in_MPa/K": 3.63, "Reuss_bulk_modulus_at_300_K_by_PBEsol_in_GPa": "88.9 (and 94.0 at 0 K without vibrations)", "heat_capacity_at_constant_pressure_at_300_K_by_PBEsol_in_J/(K·mol_of_atoms)": 23.0, "volume_at_300_K_with_vibrations_by_PBEsol_in_Å³_per_atom": "17.04 (and 16.80 without them)", "mean_linear_thermal_expansion_at_300_K_in_the_full_quasi-harmonic_approximation_by_PBEsol_in_10⁻⁶/K": 14.1, "share_of_the_positive_part_of_the_expansion_at_300_K_that_modes_with_a_negative_Grüneisen_parameter_cancel_by_PBEsol_in_%": 0}, "structure": {"cell": {"a": 5.16}, "sites": [["Sr", "4a", 0, 0, 0], ["O", "4b", 0.5, 0.5, 0.5]], "relaxed_in": "r²SCAN", "starting_structure": "a measured one from the Crystallography Open Database"}, "notes_on_the_results": {"notes": ["Thermal expansion, quasi-harmonic to first order, in the DFT code with PBEsol, after relaxing the crystal again in that method, to 16.80 Å³ per atom. The phonons are frozen waves at 5 special wavevectors, in supercells of up to 8 atoms, with the crystal pulled and pushed by up to 0.8%. The wavevectors were chosen by the learned potentials PET-OMAD and PET-MAD, which give 13.6 and 12.0 × 10⁻⁶/K for the mean coefficient, on structures that the potentials relaxed and DFT didn't. In our tests such a set typically missed a denser one's mean coefficient by 1%, and one time in ten by 4%.", "At 300 K the mean linear coefficient is 13.2 × 10⁻⁶/K. The mean coefficient is 7.4 at 100 K, 11.8 at 200 K, 13.7 at 400 K, 14.0 at 500 K, 14.3 at 700 K, 14.4 at 1000 K and 14.4 at 1300 K, and averages 14.1 from 300 to 1000 K. The modes and the stiffness are kept as at 0 K, so a real crystal's coefficient usually rises further when hot.", "At 300 K the coefficient is the mean Grüneisen parameter, 1.64, times the heat capacity, 2.21 J/(K cm³), over three times the bulk modulus, 91.6 GPa by Reuss's bound, all at the volume that zero-point motion gives at 0 K. The first two multiply to the thermal pressure coefficient, by which the pressure rises at fixed volume: 3.63 MPa/K. The full quasi-harmonic approximation, which lets the crystal soften as it swells, gives 14.1 × 10⁻⁶/K, and in insulators tends to overshoot. Here the full approximation takes each frequency as a straight line in the strain. In our test on seven cubic crystals, a fifth to a third of its rise over the first-order value came from that simplification.", "The lower half of the modes, at 137 cm⁻¹ on average and with 97% of their kinetic energy on Sr, have a Grüneisen parameter of 1.54, and add 6.6 × 10⁻⁶/K to the mean coefficient. For the upper half (296 cm⁻¹, 97% on O) those are 1.75 and 6.6. In our test, a finer set of wavevectors typically moved such a parameter by under 0.1, but by up to 0.4, and a frequency by up to 6%. No mode at these wavevectors has a negative Grüneisen parameter.", "Zero-point motion changes the static crystal's volume by +0.66%, and warming to 300 K by a further +0.77%, which makes 17.04 Å³ per atom. That takes the bulk modulus from the static crystal's 94.0 GPa to 88.9. The heat capacity at 300 K is 22.5 J/(K·mol of atoms) at constant volume, and 23.0 at constant pressure.", "The calculated modes' frequencies follow, in cm⁻¹ at the volume of 0 K, with each one's Grüneisen parameter under an even pressure in brackets. At q = (1/4, 1/4, 1/4), which stands for 12.5% of the zone: 2 × 79 (2.19), 151 (1.03), 2 × 237 (2.42), 442 (1.13). At q = (1/2, 0, 0), which stands for 12.5% of the zone: 2 × 90 (0.06), 152 (2.46), 2 × 221 (2.66), 403 (0.99). At q = (3/4, 1/4, 1/4), which stands for 37.5% of the zone: 115 (1.40), 137 (1.83), 192 (1.51), 249 (2.13), 272 (1.59), 363 (1.13). At q = (1/2, 1/2, 0), which stands for 25.0% of the zone: 103 (2.53), 136 (1.00), 186 (1.45), 254 (1.93), 264 (2.03), 399 (1.13). At W, which stands for 12.5% of the zone: 144 (1.54), 2 × 163 (1.69), 2 × 274 (1.29), 312 (1.58). Here q is in the reciprocal axes of the conventional cell.", "In DFT the crystal is stable at the wavevectors that were calculated, near the volume that zero-point motion gives it, and hasn't been tested elsewhere. It is stable throughout the zone in the learned potentials PET-OMAD, PET-MAD and PET-OMat, on structures that the potentials relaxed and DFT didn't. Left out are defects, melting and other changes of phase, and any anharmonicity beyond the modes' shift with strain."], "on_the_method": {"caveats": ["The wavevectors were chosen by the learned potentials PET-OMAD and PET-MAD, which give 13.6 and 12.0 × 10⁻⁶/K for the mean coefficient, on structures that the potentials relaxed and DFT didn't. In our tests such a set typically missed a denser one's mean coefficient by 1%, and one time in ten by 4%.", "For the upper half (296 cm⁻¹, 97% on O) those are 1.75 and 6.6. In our test, a finer set of wavevectors typically moved such a parameter by under 0.1, but by up to 0.4, and a frequency by up to 6%."]}}, "run_times": {"this_calculation": ["PBEsol single point, 20 runs: from 1 s (2 atoms, 7×7×7 k-mesh) to 11 s (8 atoms, 120 k-points) on 4 vCPUs (Intel Xeon), summing to 1.7 min.", "PBEsol relaxation (2 atoms, 7×7×7 k-mesh, 5 steps): 2 s on 4 vCPUs (Intel Xeon).", "The learned potential PET-OMAD, relaxation, and quasi-harmonic phonons in supercells (2-atom unit cell): 27 s on 4 vCPUs (AMD EPYC).", "The learned potential PET-MAD, relaxation, and quasi-harmonic phonons in supercells (2-atom unit cell): 33 s on 4 vCPUs (AMD EPYC).", "The learned potential PET-OMat, relaxation, and quasi-harmonic phonons in supercells (2-atom unit cell): 26 s on 4 vCPUs (AMD EPYC).", "Together these used 13 vCPU-minutes."]}}